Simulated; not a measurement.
{"formula": "Sr2GeSe4", "space_group": "Ama2", "property": "vacancy", "of": {"defect": "Se vacancy", "site": ["Se", "4b", 0.25, 0.0763, 0.8119], "charge": 0}, "method": {"name": "r²SCAN+rVV10 supercell, relaxed in a fixed cell", "program": "dft", "known_error": "In 25 pure metals the vacancy's energy was 0.3 eV from the measured one on average and up to 1.1 eV off, and five vacancies other than O's in compounds with a gap were 0.2 to 1.1 eV too low; no alloy or metallic compound was checked, and of magnetic compounds only two oxides, whose O vacancies were 0.3 and 0.9 eV too high."}, "notes": ["It is in a supercell of 84 atoms that repeats every 10.5 Å.", "In the compound the chemical potential of Se is at most its element's, and wherever it is lower, the vacancy costs less by as much.", "Only the neutral defect was calculated, though in a crystal with a gap a charged one may cost less.", "An element's sites are numbered in the order in which the structure lists them.", "The remaining notes are on the crystal's structure and ground state.", "The gap in r²SCAN+rVV10 is typically 20 to 30% too narrow, by our tests."], "values": {"formation_energy_with_its_atom_put_in_its_element_eV": 1.83, "the_same_with_no_atom_moved_eV": 2.54, "element_as": "trigonal Se (space group P3_121)", "change_of_net_moment_muB": 0.0}, "structure": {"cell": {"a": 10.277, "b": 10.537, "c": 7.426}, "sites": [["Sr", "4a", 0, 0, 0], ["Sr", "4b", 0.25, 0.1921, 0.4456], ["Ge", "4b", 0.25, 0.2749, 0.9635], ["Se", "4b", 0.25, 0.0763, 0.8119], ["Se", "4b", 0.25, 0.4312, 0.7342], ["Se", "8c", 0.0605, 0.2828, 0.1435]], "relaxed_in": "r²SCAN+rVV10", "starting_structure": "a measured one from the Crystallography Open Database"}, "ground_state": {"method": "r²SCAN+rVV10", "program": "dft", "energy_above_hull_meV_per_atom": 0, "magnetic_order": "none"}, "notes_on_the_results": {"notes": ["Of the sites that DFT relaxed, the cheapest is Se1.", "Relaxing moves the nearest atom, Ge, by 0.44 Å inwards. The only distance that shortens by 0.4 Å or more, to under 3.6 Å, is Ge–Sr, from 3.94 to 3.52 Å.", "The crystal's gap in r²SCAN+rVV10 is 2.12 eV, and the vacancy leaves no level deep in it, and no free electrons or holes. Its filled levels lie up to about 0.3 eV above the valence band, so any electrons that it frees lie there or lower.", "A learned potential (PET-OMat) gave DFT its first guesses, and found no other low minimum by pushing the atoms around this vacancy. From the undistorted crystal, DFT reached the same energy. Also relaxed: Se3, 0.19 eV higher (its largest move is Ge's 0.37 Å and its highest filled level lies about 0.5 eV above the valence band); Se2, 0.49 eV higher (its largest move is Ge's 0.52 Å and its highest filled level lies about 0.4 eV above the valence band)."]}, "run_times": {"this_property": ["The learned potential PET-OMat, relaxations of a supercell with a vacancy (83 atoms, 3 defect positions): 49 s on 16 vCPUs (AMD EPYC).", "r²SCAN+rVV10 relaxation in a fixed cell, 7 runs (3 k-points): from 45 s (83 atoms, 5 steps) to 70 s (83 atoms, 7 steps) on 16 vCPUs (AMD EPYC), summing to 6.8 min.", "r²SCAN+rVV10 single point, 16 runs (83 atoms): from 19 s (3 k-points) to 79 s (12 k-points) on 16 vCPUs (AMD EPYC), summing to 15 min.", "r²SCAN+rVV10 single point, 2 runs (14 atoms): 13 s (18 k-points) and 65 s (72 k-points) on 4 vCPUs.", "Together these used 6.0 vCPU-hours.", "Its runs, timed or not, include those on the perfect crystal, but not any shared ones behind its element's energy."]}}